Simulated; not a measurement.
{"material": "amorphous Zr₃₁Ti₂₈Al₂₃Lu₁₈ oxide", "family": "amorphous high-κ oxides", "design": {"base": "Ti", "second": "Lu", "second_percent": 18, "third": "Al", "third_percent": 23, "fourth": "Zr", "fourth_percent": 31, "nitrogen": 0}, "nominal_atomic_percent": {"Al": 8.23, "Lu": 6.44, "O": 64.22, "Ti": 10.02, "Zr": 11.09}, "method": "One cell of this glass, which learned potentials quenched from the melt and DFT then relaxed. One cell's values scatter about the glass's. Springs kept the hot anions from pairing. So fast a quench leaves more disorder than a real glass has, and the composition may really crystallise or unmix. VASP then calculated the cells in r²SCAN+rVV10 at one k-point, without spin. A cell counts as relaxed if no force is over 0.15 eV/Å. A learned potential proposes how the ions follow a strain or a field, and directions in which it slides are pinned. That can leave one cell's modulus a fifth too high. The moduli are Voigt's averages, an upper bound. Neighbours are counted within 1.32 times the cation's usual distance to its three nearest anions, and their means are over the cations. The mean bond length averages each kind of bond's median. The formation energy is from the elements' crystals and molecules, whose runs had their own cutoff and k-meshes, with no correction. The electrons' responses are plain r²SCAN's. The spectrum is of independent electrons on a finer mesh, with the empty bands raised by HSE06's shift. Tauc's line is fitted where α is 30,000 to 200,000 per cm, and no gap is given where it ends well below the cells' lowest transitions. The index is at 633 nm, from ε∞ in a finite field, with that spectrum's dispersion.", "check_against_measurements": {"summary": "Against measurements on dense films and bulk glasses of oxides and oxynitrides, this method's mean error, and its root-mean-square error in a change, were: density 1% low and 5% (45 cases); Young's modulus 18% low and 21% (29 cases); index 1% high and 3% (34 cases); dielectric constant κ 3% low and 37% (76 cases); Tauc gap 13% low and 23% (31 cases, and 1 with no value). Over amorphous materials of all sorts, they were 1% high and 2% for 50 bond lengths, and 1% high and 13% for 53 coordination numbers. No formation energy or thermal conductivity was compared.", "properties": {"density": {"bar": "met", "least_change_taken_as_resolved": "12%"}, "Young's modulus": {"bar": "missed, with an error in a change of 21% (23% among films), against a bar of 11% and 64% for predicting no change", "least_change_taken_as_resolved": "26%"}, "refractive index": {"bar": "missed, with an error in a change of 4.1% among films, against a bar of 3.5% and 19% for predicting no change", "least_change_taken_as_resolved": "7%"}, "dielectric constant κ": {"bar": "missed, with an error in a change of 37% (45% among films), against a bar of 15% and 90% for predicting no change", "least_change_taken_as_resolved": "57%"}, "Tauc gap": {"bar": "missed, with an error in a change of 23%, against a bar of 9% and 39% for predicting no change", "least_change_taken_as_resolved": "26%"}, "mean bond length": {"bar": "missed, with an error in a change of 2.7% among films, against a bar of 2% and 22% for predicting no change", "least_change_taken_as_resolved": "4%"}, "mean coordination number": {"bar": "missed, with an error in a change of 13% (15% among films), against a bar of 10% and 69% for predicting no change", "least_change_taken_as_resolved": "17%"}}}, "known_limit": "In the comparison with measurements, five of nine films with much La or Zr had a calculated κ of 1.6 to 1.8 times the measured one, though two of LaLuO₃ had a third too little. So a rise in κ that comes from adding either may not be real.", "atoms_in_the_cell": {"Al": 8, "Lu": 6, "O": 63, "Ti": 10, "Zr": 11}, "density_g_per_cm3": 5.084, "youngs_modulus_gpa": 128.767, "mean_coordination": 5.771, "mean_bond_length_angstrom": 2.034, "formation_energy_ev_per_atom": -3.467, "static_dielectric_constant": 19.356, "refractive_index": 2.063, "tauc_gap_ev": 4.474, "bulk_modulus_gpa": 106.084, "shear_modulus_gpa": 49.614, "electronic_dielectric_constant": 4.1, "hse06_gap_between_levels_at_gamma_ev": 4.378, "failures": [], "structure_from_the_learned_potential": {"cubic_cell_side_angstrom": 10.696, "positions_angstrom": {"Al": [[1.465, 7.186, 10.665], [4.523, 3.142, 2.836], [6.278, 1.72, 10.589], [3.456, 8.442, 9.549], [10.427, 5.191, 0.781], [5.234, 1.019, 5.259], [9.063, 7.815, 0.075], [9.094, 6.064, 6.34]], "Lu": [[6.493, 6.515, 8.132], [5.383, 3.541, 8.414], [2.298, 0.999, 4.48], [2.269, 8.631, 2.48], [3.492, 0.792, 8.155], [6.892, 3.924, 5.002]], "O": [[5.026, 7.962, 5.594], [3.191, 6.867, 3.47], [9.797, 9.441, 0.058], [5.224, 1.703, 7.004], [5.517, 0.892, 1.336], [9.535, 5.017, 2.385], [0.933, 8.423, 6.492], [4.28, 1.862, 4.077], [3.367, 7.15, 0.285], [1.188, 2.956, 3.27], [1.118, 6.718, 1.738], [7.664, 7.142, 6.441], [6.907, 3.365, 10.158], [7.057, 0.618, 9.404], [6.019, 10.357, 4.387], [10.124, 3.041, 8.493], [2.147, 9.404, 4.488], [10.412, 6.658, 10.416], [0.265, 0.291, 5.049], [2.926, 6.592, 6.333], [9.068, 0.865, 6.821], [3.044, 9.385, 8.041], [2.246, 0.965, 10.382], [0.16, 8.607, 3.173], [5.525, 4.933, 6.501], [7.706, 7.757, 9.621], [1.243, 4.275, 0.935], [5.696, 7.641, 1.524], [6.261, 5.854, 3.952], [7.85, 1.705, 0.959], [7.372, 3.067, 7.72], [1.771, 8.982, 0.062], [6.281, 3.357, 2.911], [8.873, 9.647, 5.223], [7.133, 8.338, 3.513], [5.173, 5.361, 9.512], [6.779, 5.413, 1.193], [2.047, 0.401, 2.266], [8.774, 7.304, 1.798], [7.093, 1.727, 5.292], [4.704, 1.954, 9.641], [0.014, 5.763, 6.989], [5.09, 7.917, 8.903], [7.311, 9.702, 0.785], [4.08, 9.706, 2.156], [8.398, 5.401, 8.109], [10.314, 2.667, 5.443], [3.831, 0.023, 5.887], [3.453, 2.389, 1.571], [9.707, 7.223, 4.869], [10.495, 1.115, 0.617], [8.797, 4.767, 5.152], [2.126, 1.835, 6.849], [4.108, 4.821, 1.542], [6.647, 9.73, 7.389], [0.671, 5.456, 3.98], [9.242, 4.156, 0.046], [0.47, 0.103, 8.524], [8.831, 0.043, 2.853], [1.989, 7.092, 8.969], [8.928, 2.756, 3.299], [4.419, 9.948, 10.205], [3.709, 4.351, 4.003]], "Ti": [[10.227, 3.884, 4.093], [10.181, 6.857, 3.176], [8.584, 3.854, 8.986], [1.368, 6.807, 7.28], [0.684, 10.473, 10.222], [4.893, 6.02, 0.502], [6.984, 6.778, 2.459], [0.005, 9.119, 4.981], [3.728, 0.483, 0.973], [8.836, 0.169, 1.12]], "Zr": [[6.036, 9.722, 2.423], [6.394, 9.343, 9.563], [0.187, 1.726, 7.259], [7.022, 8.786, 5.497], [4.448, 6.024, 4.98], [7.849, 3.666, 1.569], [3.219, 8.831, 6.103], [9.02, 1.063, 4.657], [1.415, 2.218, 1.357], [2.297, 5.162, 2.708], [7.226, 1.057, 7.422]]}}, "structure_relaxed_by_dft": {"cubic_cell_side_angstrom": 10.705, "positions_angstrom": {"Al": [[1.47, 7.193, 10.675], [4.548, 3.118, 2.861], [6.275, 1.733, 10.6], [3.451, 8.464, 9.582], [10.441, 5.197, 0.769], [5.231, 1.01, 5.286], [9.062, 7.814, 0.057], [9.128, 6.047, 6.323]], "Lu": [[6.464, 6.544, 8.077], [5.385, 3.541, 8.437], [2.279, 1.001, 4.486], [2.327, 8.646, 2.465], [3.465, 0.792, 8.216], [6.89, 3.938, 5.024]], "O": [[5.048, 7.934, 5.692], [3.206, 6.873, 3.491], [9.784, 9.448, 0.052], [5.224, 1.68, 7.036], [5.547, 0.936, 1.36], [9.54, 5.017, 2.367], [0.928, 8.443, 6.513], [4.295, 1.859, 4.098], [3.372, 7.209, 0.323], [1.217, 2.923, 3.284], [1.13, 6.71, 1.726], [7.715, 7.129, 6.408], [6.892, 3.384, 10.18], [7.002, 0.635, 9.391], [6.012, 10.34, 4.448], [10.129, 3.069, 8.509], [2.14, 9.397, 4.501], [10.425, 6.672, 10.42], [0.224, 0.28, 4.906], [2.904, 6.605, 6.329], [9.076, 0.851, 6.797], [3.037, 9.381, 8.064], [2.239, 0.974, 10.417], [0.171, 8.607, 3.145], [5.529, 4.944, 6.523], [7.706, 7.766, 9.611], [1.239, 4.264, 0.943], [5.737, 7.665, 1.499], [6.247, 5.858, 3.955], [7.9, 1.712, 0.883], [7.38, 3.053, 7.733], [1.759, 8.994, 0.056], [6.302, 3.354, 2.903], [8.891, 9.633, 5.208], [7.135, 8.326, 3.524], [5.194, 5.384, 9.509], [6.788, 5.421, 1.189], [2.117, 0.387, 2.264], [8.78, 7.323, 1.782], [7.081, 1.725, 5.302], [4.68, 1.971, 9.693], [0.023, 5.765, 7.01], [5.076, 7.927, 8.954], [7.309, 9.733, 0.738], [4.166, 9.725, 2.169], [8.38, 5.402, 8.093], [10.331, 2.654, 5.436], [3.824, 0.022, 5.906], [3.465, 2.424, 1.594], [9.758, 7.219, 4.854], [10.519, 1.059, 0.734], [8.819, 4.75, 5.144], [2.086, 1.803, 6.847], [4.108, 4.887, 1.516], [6.686, 9.71, 7.404], [0.676, 5.434, 3.942], [9.244, 4.176, 0.032], [0.454, 0.145, 8.57], [8.502, 0.025, 2.863], [2.015, 7.09, 8.988], [8.967, 2.723, 3.261], [4.4, 9.987, 10.211], [3.734, 4.349, 3.989]], "Ti": [[10.252, 3.85, 4.068], [10.209, 6.855, 3.151], [8.577, 3.874, 8.991], [1.362, 6.832, 7.299], [0.668, 10.475, 10.26], [4.924, 6.07, 0.489], [6.989, 6.778, 2.458], [0.014, 9.101, 4.96], [3.759, 0.499, 0.998], [8.815, 0.159, 1.132]], "Zr": [[6.13, 9.783, 2.457], [6.393, 9.351, 9.557], [0.152, 1.746, 7.271], [7.041, 8.777, 5.503], [4.437, 6.035, 4.993], [7.863, 3.675, 1.553], [3.225, 8.845, 6.126], [9.0, 1.038, 4.633], [1.433, 2.219, 1.356], [2.328, 5.155, 2.691], [7.23, 1.047, 7.421]]}}, "run_times": ["melt and quench on the learned potential PET-MAD-S 1.6 (with VASP's single points, to correct its pressure), 6 runs (98 to 103 atoms): 5,291 to 14,335 s each on 4 vCPUs (AMD EPYC).", "r²SCAN+rVV10 relaxation in VASP, 6 runs (98 to 103 atoms): 1,260 to 8,459 s each on 16 vCPUs (AMD EPYC, Intel Xeon).", "r²SCAN response to a field in VASP, 4 runs (98 to 103 atoms): 2,569 to 4,281 s each on 16 vCPUs (AMD EPYC, Intel Xeon).", "r²SCAN+rVV10 force constants in VASP, 4 runs (98 to 103 atoms): 828 to 2,090 s each on 16 vCPUs (AMD EPYC, Intel Xeon).", "r²SCAN+rVV10 elastic constants in VASP, 6 runs (98 to 103 atoms): 1,779 to 2,855 s each on 16 vCPUs (AMD EPYC, Intel Xeon).", "HSE06 levels in VASP, 4 runs (98 to 103 atoms): 230 to 601 s each on 16 vCPUs (AMD EPYC, Intel Xeon).", "r²SCAN optical spectrum in VASP, 4 runs (98 to 103 atoms): 699 to 2,424 s each on 16 vCPUs (AMD EPYC, Intel Xeon)."]}